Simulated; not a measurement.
{"guest": "C", "face": "Ti(0001)", "about": "C on the face and between the atoms under it. That bears on whether it gathers at the face of a growing film of Ti, or is buried in it.", "coverage": "1 C atom in the cell, or 1.9 on each nm²", "method": "Plane-wave PAW DFT in VASP 6.6.1, with its usual datasets at 450 eV. rev-vdW-DF2 made the structures, from the proposals of the learned potential PET-MAD. RPBE, BEEF-vdW and r²SCAN+rVV10 are single points on those, with all lengths scaled to each one's own lattice. The face is an ideal one, in a small cell with no other defect, and energies are electronic unless they say otherwise. The slab is Ti42, 11.5 Å thick with its lowest 14 atoms held, in a cell of 0.51 nm² by 25 Å. Its k-mesh is 3×3 for structures and 5×5 for energies, which are extrapolated from a Gaussian smearing of 0.2 eV, and have a dipole correction. The slab's runs have no spin, and each state was tested for a magnet from one start in rev-vdW-DF2. Against rev-vdW-DF2's, lengths are +1.8% in RPBE, +0.7% in BEEF-vdW, +0.6% in r²SCAN+rVV10. A depth is measured from the surface that a ball of radius 4 Å traces as it rolls over the film's nuclei. An atom is on the face where that is negative, shallow down to 2.15 Å, and deep from there to 4.3 Å.", "search": "PET-MAD relaxed 78 starts of the atom, on the face and under it, and found 9 minima that leave the other atoms on their sites. DFT relaxed the lowest few of each zone. A zone's state is the lowest that ended there. Any structure in which whole planes of the film had slid was set aside, even if lower, since these values are for the unfaulted film. PET-MAD then tried 19 bands between near minima, and 48 pushes of the atom. A top is the highest saddle that DFT converged on the lowest route that was found between two states, and was followed down on both sides. A route may begin at any site on the face whose depth is less than −0.8 Å, since moves along the face are taken to be easier. A lower state or route may exist, and a hop this near the face needn't have the bulk's barrier.", "known_errors": ["Our check against measurements, mostly quoted ones, had only lone atoms in pure metals, with no halogen and only two on a lattice site. It added the interstitials' zero-point energies. For the deepest H's energy against the enthalpy of solution in the bulk, in 14 cases (H), rev-vdW-DF2 was off by a mean 0.11 eV (24% of their mean size), and by 21% in the changes between them, which met our mark. The first figure is 42% in RPBE, 52% in BEEF-vdW and 23% in r²SCAN+rVV10. For the face's state against the deepest, beside the enthalpy of segregation, in 15 cases (C, S, Si and H), rev-vdW-DF2 was off by a mean 0.29 eV (23% of their mean size), and by 56% in the changes between them, which missed our mark. The first figure is 25% in RPBE, 25% in BEEF-vdW and 30% in r²SCAN+rVV10. Those on a lattice site were off by 0.70 eV (50%) and 0.75 eV (79%), against measurements that we had marked beforehand as weak.", "For the barriers against measured ones, most of which are of diffusion in the bulk and were set beside the inner hop's, in 15 cases (C, H, N and O), rev-vdW-DF2 was off by a mean 0.24 eV (18% of their mean size), and by 34% in the changes between them, which missed our mark. The first figure is 17% in RPBE, 19% in BEEF-vdW and 19% in r²SCAN+rVV10.", "In random samples, the differences between a case's states and tops moved by a mean 0.01 eV (1% of their mean size) and at most 0.10 eV, in 174 cases, with two more k-points each way in rev-vdW-DF2. Lone atoms' formation energies then moved by a mean 0.01 eV (1% of their mean size) and at most 0.14 eV, in 171 cases. The Bader charges' grid wasn't tested.", "Our DFT code, a second code with its own datasets, differed on the energies between states and tops by a mean 0.02 eV (1% of their mean size) and at most 0.14 eV, in 122 cases, and in r²SCAN+rVV10 by a mean 0.02 eV (1% of their mean size) and at most 0.15 eV, in 122 cases. It didn't repeat the formation energies.", "On lattice sites, a larger slab moved those differences in rev-vdW-DF2 by a mean 0.11 eV (13% of their mean size) and at most 0.53 eV, in 18 cases, and the formation energies by a mean 0.09 eV (5% of their mean size) and at most 0.59 eV, in 20 cases.", "Between the atoms, a larger slab moved those differences in rev-vdW-DF2 by a mean 0.08 eV (4% of their mean size) and at most 0.37 eV, in 9 cases, and the formation energies by a mean 0.05 eV (4% of their mean size) and at most 0.20 eV, in 9 cases.", "With three times the starts, on the same potential, 1 of 119 states and 1 of 15 tops were new or over 0.05 eV lower."], "states": {"on the face": {"formation_energy_eV": {"from": "CH4 less 2 H2, in the gas", "rev-vdW-DF2": 0.39, "RPBE": 0.81, "BEEF-vdW": 0.56, "r²SCAN+rVV10": 0.33, "range": "0.48 eV, 92% of their mean size", "signs": "agree"}, "in_rev-vdW-DF2": {"depth_Å": -0.54, "height_over_the_clean_face's_outermost_atoms_Å": 0.31, "nearest_neighbours_Å": {"Ti": [1.99, 2.02, 2.07, 2.17, 2.24]}, "bader_charge_e": -1.79, "largest_move_of_a_film_atom_Å": 0.81, "strain_energy_of_the_film_without_its_guests_on_the_structures_mesh_eV": 0.91, "wavenumbers_cm-1": "343 484 624", "it_and_its_neighbours_Å": "C 0.00 0.00 0.31; Ti -1.57 1.21 0.53; Ti 1.30 -1.53 0.07; Ti 1.41 1.51 0.29; Ti -1.43 -1.59 -0.10; Ti 0.22 0.37 -1.89"}}, "shallow": {"formation_energy_eV": {"from": "CH4 less 2 H2, in the gas", "rev-vdW-DF2": -0.34, "RPBE": 0.08, "BEEF-vdW": -0.12, "r²SCAN+rVV10": -0.41, "range": "0.49 eV, 206% of their mean size", "signs": "differ"}, "energy_over_that_on_the_face_eV": {"rev-vdW-DF2": -0.73, "RPBE": -0.73, "BEEF-vdW": -0.69, "r²SCAN+rVV10": -0.74, "range": "0.05 eV, 7% of their mean size", "signs": "agree"}, "in_rev-vdW-DF2": {"depth_Å": 0.89, "height_over_the_clean_face's_outermost_atoms_Å": -0.95, "nearest_neighbours_Å": {"Ti": [2.06, 2.06, 2.06, 2.07, 2.07, 2.07]}, "bader_charge_e": -2.09, "largest_move_of_a_film_atom_Å": 0.3, "strain_energy_of_the_film_without_its_guests_on_the_structures_mesh_eV": 0.37, "wavenumbers_cm-1": "579 580 620", "it_and_its_neighbours_Å": "C 0.00 0.00 -0.95; Ti -0.54 1.57 0.27; Ti -1.08 -1.25 0.28; Ti 1.62 -0.31 0.28; Ti 0.55 -1.58 -2.17; Ti 1.09 1.27 -2.17; Ti -1.65 0.31 -2.16"}}, "deep": {"formation_energy_eV": {"from": "CH4 less 2 H2, in the gas", "rev-vdW-DF2": -0.75, "RPBE": -0.31, "BEEF-vdW": -0.51, "r²SCAN+rVV10": -0.83, "range": "0.52 eV, 87% of their mean size", "signs": "agree"}, "energy_over_that_on_the_face_eV": {"rev-vdW-DF2": -1.14, "RPBE": -1.13, "BEEF-vdW": -1.07, "r²SCAN+rVV10": -1.16, "range": "0.09 eV, 8% of their mean size", "signs": "agree"}, "in_rev-vdW-DF2": {"depth_Å": 3.07, "height_over_the_clean_face's_outermost_atoms_Å": -3.32, "nearest_neighbours_Å": {"Ti": [2.09, 2.09, 2.09, 2.1, 2.1, 2.1]}, "bader_charge_e": -2.0, "largest_move_of_a_film_atom_Å": 0.12, "strain_energy_of_the_film_without_its_guests_on_the_structures_mesh_eV": 0.11, "wavenumbers_cm-1": "550 555 596", "it_and_its_neighbours_Å": "C 0.00 0.00 -3.32; Ti 1.66 -0.32 -4.55; Ti -1.11 -1.28 -4.55; Ti -0.55 1.60 -4.55; Ti 0.55 -1.58 -2.05; Ti 1.09 1.26 -2.06; Ti -1.64 0.32 -2.06"}}}, "barriers": {"rates": "By transition-state theory for one atom, at kT/h over the highest in free energy of the top and the two states, with no tunnelling or count of equivalent paths. Only that atom vibrates, harmonically and as in rev-vdW-DF2, with modes under 50 cm⁻¹ raised to that. At a top it has the two modes across its own motion.", "°C": [200, 300, 400], "from the face to the shallow state": {"route": "PET-MAD's route has 1 saddle. DFT tried the tops of 2 routes.", "inward": {"barrier_eV": {"rev-vdW-DF2": 0.14, "RPBE": 0.21, "BEEF-vdW": 0.18, "r²SCAN+rVV10": 0.18, "range": "0.07 eV, 39% of their mean size"}, "rev-vdW-DF2_zero_point_change_to_the_top_eV": -0.02, "rev-vdW-DF2_prefactor_at_300_°C_per_s": "6.9e+12", "log10_rate_constant_per_s": {"rev-vdW-DF2": [11.5, 11.8, 12.0], "RPBE": [10.8, 11.2, 11.5], "BEEF-vdW": [11.1, 11.5, 11.7], "r²SCAN+rVV10": [11.1, 11.4, 11.7], "range": [0.7, 0.6, 0.5]}}, "outward": {"barrier_eV": {"rev-vdW-DF2": 0.87, "RPBE": 0.94, "BEEF-vdW": 0.87, "r²SCAN+rVV10": 0.92, "range": "0.07 eV, 8% of their mean size"}, "rev-vdW-DF2_zero_point_change_to_the_top_eV": -0.04, "rev-vdW-DF2_prefactor_at_300_°C_per_s": "1.0e+13", "log10_rate_constant_per_s": {"rev-vdW-DF2": [4.1, 5.7, 6.8], "RPBE": [3.3, 5.1, 6.3], "BEEF-vdW": [4.1, 5.7, 6.9], "r²SCAN+rVV10": [3.6, 5.3, 6.5], "range": [0.8, 0.6, 0.6]}}, "top_in_rev-vdW-DF2": {"depth_Å": -0.28, "height_over_the_clean_face's_outermost_atoms_Å": -0.14, "nearest_neighbours_Å": {"Ti": [1.99, 2.06, 2.12, 2.17, 2.18]}, "bader_charge_e": -1.81, "largest_move_of_a_film_atom_Å": 0.72, "strain_energy_of_the_film_without_its_guests_on_the_structures_mesh_eV": 0.83, "wavenumbers_cm-1": "486 610", "it_and_its_neighbours_Å": "C 0.00 0.00 -0.14; Ti -0.42 -1.88 0.36; Ti 0.50 1.99 -0.15; Ti 2.09 -0.37 -0.06; Ti -2.10 0.48 0.10; Ti -0.77 0.15 -2.17"}, "minima_on_its_two_sides_in_rev-vdW-DF2": {"outer": {"is": "on the face", "depth_Å": -0.56, "eV_against_the_top_on_the_structures_mesh": -0.14}, "inner": {"is": "shallow", "depth_Å": 0.86, "eV_against_the_top_on_the_structures_mesh": -0.89}}}, "from the shallow state to the deep state": {"route": "PET-MAD's route has 3 saddles, of which DFT tried the highest 3.", "inward": {"barrier_eV": {"rev-vdW-DF2": 1.2, "RPBE": 1.43, "BEEF-vdW": 1.31, "r²SCAN+rVV10": 1.45, "range": "0.25 eV, 19% of their mean size"}, "rev-vdW-DF2_zero_point_change_to_the_top_eV": -0.04, "rev-vdW-DF2_prefactor_at_300_°C_per_s": "9.4e+12", "log10_rate_constant_per_s": {"rev-vdW-DF2": [0.6, 2.8, 4.3], "RPBE": [-1.9, 0.7, 2.6], "BEEF-vdW": [-0.6, 1.8, 3.5], "r²SCAN+rVV10": [-2.1, 0.6, 2.4], "range": [2.7, 2.2, 1.9]}}, "outward": {"barrier_eV": {"rev-vdW-DF2": 1.61, "RPBE": 1.83, "BEEF-vdW": 1.69, "r²SCAN+rVV10": 1.87, "range": "0.26 eV, 15% of their mean size"}, "rev-vdW-DF2_zero_point_change_to_the_top_eV": -0.03, "rev-vdW-DF2_prefactor_at_300_°C_per_s": "8.9e+12", "log10_rate_constant_per_s": {"rev-vdW-DF2": [-3.9, -0.9, 1.2], "RPBE": [-6.2, -2.8, -0.4], "BEEF-vdW": [-4.8, -1.7, 0.5], "r²SCAN+rVV10": [-6.7, -3.2, -0.8], "range": [2.8, 2.3, 2.0]}}, "top_in_rev-vdW-DF2": {"depth_Å": 1.69, "height_over_the_clean_face's_outermost_atoms_Å": -1.89, "nearest_neighbours_Å": {"Ti": [2.02, 2.06, 2.12, 2.19, 2.2, 2.33]}, "bader_charge_e": -1.88, "largest_move_of_a_film_atom_Å": 0.65, "strain_energy_of_the_film_without_its_guests_on_the_structures_mesh_eV": 1.6, "wavenumbers_cm-1": "526 646", "it_and_its_neighbours_Å": "C 0.00 0.00 -1.89; Ti 0.43 1.94 -2.23; Ti -0.60 -1.97 -2.03; Ti 0.71 -0.23 0.09; Ti 2.11 -0.56 -2.06; Ti -2.12 0.33 -2.38; Ti 0.45 -0.16 -4.17"}, "minima_on_its_two_sides_in_rev-vdW-DF2": {"outer": {"is": "shallow", "depth_Å": 1.63, "eV_against_the_top_on_the_structures_mesh": -0.01}, "inner": {"is": "shallow", "depth_Å": 1.97, "eV_against_the_top_on_the_structures_mesh": -0.15}}}}, "doubts": ["Some of these results are doubtful; see the notes after them."], "notes_on_the_results": {"doubts": ["The clean slab is 0.02 eV lower with spin in rev-vdW-DF2, with a moment of 5.1 μB. Every method's energy includes that gain, and the structure wasn't relaxed with it.", "The top before the deep state has a whole plane of the film shifted sideways by 0.3 Å, so its energy may depend on the slab's size."]}, "run_times": ["rev-vdW-DF2 single points on a crystal at several volumes in VASP (2 atoms): 539 s on 16 vCPUs (AMD EPYC).", "RPBE single points on a crystal at several volumes in VASP (2 atoms): 63 s on 16 vCPUs (AMD EPYC).", "BEEF-vdW single points on a crystal at several volumes in VASP (2 atoms): 542 s on 16 vCPUs (AMD EPYC).", "r²SCAN+rVV10 single points on a crystal at several volumes in VASP (2 atoms): 160 s on 16 vCPUs (AMD EPYC).", "a search with the learned potential PET-MAD, 6 runs (42 to 43 atoms): 3 to 851 s each on 16 vCPUs (AMD EPYC, Intel Xeon).", "rev-vdW-DF2 relaxation of a slab in VASP, with the learned potential PET-MAD choosing the steps, 6 runs (42 to 43 atoms): 1,421 to 2,406 s each on 16 vCPUs (AMD EPYC, Intel Xeon).", "rev-vdW-DF2 single point on a slab in VASP, with Bader's charges by critic2, 6 runs (42 to 43 atoms): 1,564 to 3,593 s each on 16 vCPUs (AMD EPYC, Intel Xeon).", "RPBE, BEEF-vdW and r²SCAN+rVV10 single points on a slab in VASP, 6 runs (42 to 43 atoms): 3,815 to 7,223 s each on 16 vCPUs (AMD EPYC, Intel Xeon).", "rev-vdW-DF2 test for spin in VASP (42 atoms): 10,992 s on 16 vCPUs (AMD EPYC).", "rev-vdW-DF2 test for spin, force constants of a guest, and single point without it in VASP, 2 runs (43 atoms): 6,795 to 8,453 s each on 32 vCPUs (AMD EPYC, Intel Xeon).", "rev-vdW-DF2 test for spin, force constants of a guest, and single point without it in VASP, 3 runs (43 atoms): 10,192 to 13,831 s each on 16 vCPUs (AMD EPYC, Intel Xeon).", "rev-vdW-DF2 search for a saddle in VASP, with the learned potential PET-MAD choosing the steps, 5 runs (43 atoms): 2,516 to 5,594 s each on 16 vCPUs (AMD EPYC).", "rev-vdW-DF2 relaxations from a saddle's two sides in VASP, with the learned potential PET-MAD choosing the steps, 2 runs (43 atoms): 4,008 to 12,778 s each on 16 vCPUs (AMD EPYC, Intel Xeon).", "rev-vdW-DF2 band between two minima in VASP, with the learned potential PET-MAD choosing the steps, 2 runs (43 atoms): 4,259 to 20,605 s each on 32 vCPUs (AMD EPYC).", "rev-vdW-DF2 relaxation of a molecule, and its single points in four functionals, in VASP, 2 runs (2 to 5 atoms): 132 to 153 s each on 16 vCPUs (AMD EPYC)."]}